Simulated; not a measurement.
{"property": "binding energies and charge levels of a defect pair", "host": "wurtzite ZnO", "formula": "ZnO", "space_group": "P6_3mc", "defect": "Si on a site of Zn next to Sn on a site of Zn", "symbol": "Si_Zn–Sn_Zn", "method": "The defects' values and the gaps are calculated by DFT, and not measured. The main ones are the hybrid HSE06's, with PBE0's and r²SCAN's beside them where those were obtained. The program is the DFT code, a plane-wave PAW code, at 420 eV, with one mean-value k-point in each supercell. In every functional the cell is held at r²SCAN's lattice, and the host's sites and the distances between them are r²SCAN's. At each charge r²SCAN relaxed many starts in the small cell (sites, bonds made or broken, spins and random moves), and the best of those in the main cell. HSE06 then relaxed the best few at the charges that might be stable, with further starts where a carrier might settle on one atom. PBE0, whose gap is wider, relaxed HSE06's lowest states again. Charged cells have Kumagai and Oba's correction (Phys. Rev. B 89, 195205), by our own code, with the static permittivity. Band edges are the perfect crystal's in the same functional, a hybrid's from a coarse mesh plus r²SCAN's change to a fine one, and they aren't shifted to the measured gap. As a check of the size, r²SCAN's lowest structures were relaxed again in the large cell. There is no spin–orbit coupling, dispersion term or vibrational energy. Each run's spin is collinear and fixed. Open shells with no net spin were tried only on dangling bonds in a covalent crystal, or where some moments had turned over by themselves. Holes on separate anions were mostly tried only with parallel spins, so their net spin is undecided.", "known_error": "Against 60 measured levels of pairs, most of them in Si and none a deep one in an oxide, this method's HSE06 missed by 0.09 eV on average and by at most 0.42, so close levels or spins may be in the wrong order, and 14 of the 60 came out metastable or at or beyond a band's edge. Against 18 measured binding energies HSE06 missed by 0.21 eV on average and by at most 0.74, nearly always binding too strongly. Other functionals' values weren't checked against measurements. Levels in wide-gap oxides and nitrides are probably less sure, since they move with the share of exact exchange. The large cell moved about 95% of r²SCAN's levels and bindings by 0.09 eV or less, though it tends to move a layered host's further. Searching 61 defects again, with three times the random moves, found a lower state in HSE06 for 5 of them, by 0.2 to 0.5 eV, and at 7 of 183 stable charges.", "definitions": "The two parts are nearest neighbours of their kinds of site, and an interstitial lies beside its partner or on an atom beside it. A binding energy is the separate parts' energy less the pair's, so it's positive where they attract. At a fixed charge the parts share it in the cheapest way that their counted states allow, which may leave a hole (h⁺) or an electron (e⁻) to the crystal. At a given Fermi level each has its own stable charge, and electrons come and go at that level. A neutral defect is the lowest of its neutral state and its charged ones with their carriers given to the crystal, at the band's edge or self-trapped. Each charge has the lowest sites, shape and spin that were found for it, so a level may join states on unlike sites. Levels are thermodynamic. Stable charges, structures and unlabelled values are HSE06's. A level at or just beyond an edge is of a localised state, and may lie inside the real gap, above all where HSE06's is too narrow. Another functional's values are for the same charges, from its own valence band, and may lie outside its own gap. They're left out where no such state was obtained in it, or its lowest isn't counted. A state isn't counted if a carrier has over 30% of its weight spread on the far half of the atoms, so shallow, hydrogen-like levels are missing, and such a donor or acceptor shows as charged across the gap. Nor is one in which the host breaks down at an extreme charge, by joining its anions with more holes than the parts bring or by further atoms leaving their sites, though most that have a milder charge's shape do count, as do most pairs with v_O at +2. Such states weren't searched in full. A state's energy is its cell's less the perfect cell's, with its electrons exchanged at the valence band's top and no reservoir for its atoms. Its nearest atoms are in Å from its middle. An atom's moment is the spin in its share of the cell, which can be a neighbour's dangling bond's. A small v is a vacancy.", "notes_with_values_in_HSE06_unless_they_name_another_method": ["Some of these results are doubtful; see the notes after them."], "band_gap_eV": {"HSE06": 2.53, "PBE0": 3.21, "r2SCAN": 1.24}, "binding_energies": {"at_fixed_charge": [{"reaction": "Si_Zn(+2) + Sn_Zn(+2) → Si_Zn–Sn_Zn(+4)", "binding_eV": {"HSE06": -1.57, "PBE0": -1.57, "r2SCAN": -1.54, "r2SCAN_in_the_large_cell": -1.61}}, {"reaction": "Si_Zn(+2) + Sn_Zn(+1) + e⁻ → Si_Zn–Sn_Zn(+2)", "binding_eV": {"HSE06": 0.31}}], "by_fermi_level_in_HSE06": [{"fermi_level": "the valence band's top", "reaction": "Si_Zn(+2) + Sn_Zn(+2) → Si_Zn–Sn_Zn(+4)", "binding_eV": {"HSE06": -1.57}}, {"fermi_level": "mid-gap", "reaction": "Si_Zn(+2) + Sn_Zn(+2) → Si_Zn–Sn_Zn(+4)", "binding_eV": {"HSE06": -1.57}}, {"fermi_level": "the conduction band's bottom", "reaction": "Si_Zn(+2) + Sn_Zn(+1) + e⁻ → Si_Zn–Sn_Zn(+2)", "binding_eV": {"HSE06": 0.31}}], "between_neutral_defects_in_HSE06": {"binding_eV": {"HSE06": 0.31}, "with_their_carriers_in_the_crystal": ["Si_Zn–Sn_Zn(+2)", "Si_Zn(+2)", "Sn_Zn(+1)"]}, "further_apart_in_r2SCAN": {"charge": 4, "about": "Some pairings beyond nearest neighbours, on the nearest pair's kinds of site, each relaxed once at its spin, with no search. A negative energy means that it's bound more strongly.", "pairings": [{"sites_apart_Å": 4.56, "energy_above_the_nearest_pair_eV": {"r2SCAN": -0.3}}, {"sites_apart_Å": 4.56, "energy_above_the_nearest_pair_eV": {"r2SCAN": -0.25}}, {"sites_apart_Å": 4.56, "energy_above_the_nearest_pair_eV": {"r2SCAN": -0.21}}, {"sites_apart_Å": 4.56, "energy_above_the_nearest_pair_eV": {"r2SCAN": -0.16}}]}}, "stable_charges_in_HSE06": [4, 2], "charge_transition_levels": [{"transition": "(+4/+2)", "above_valence_band_eV": {"HSE06": 1.48, "PBE0": 1.85, "r2SCAN": 0.54, "r2SCAN_in_the_large_cell": 0.48}, "below_conduction_band_in_HSE06_eV": 1.05}], "levels_of_metastable_charges_between": [{"transition": "(+4/+3)", "above_valence_band_eV": {"HSE06": 1.72, "r2SCAN": 0.72}, "below_conduction_band_in_HSE06_eV": 0.81}, {"transition": "(+3/+2)", "above_valence_band_eV": {"HSE06": 1.25, "r2SCAN": 0.36}, "below_conduction_band_in_HSE06_eV": 1.28}], "parts_alone": {"Si_Zn": {"stable_charges_in_HSE06": [2], "charge_transition_levels": []}, "Sn_Zn": {"stable_charges_in_HSE06": [2, 1], "charge_transition_levels": [{"transition": "(+2/+1)", "above_valence_band_eV": {"HSE06": 2.31, "PBE0": 2.7, "r2SCAN": 1.24, "r2SCAN_in_the_large_cell": 1.18}, "below_conduction_band_in_HSE06_eV": 0.22}], "levels_at_or_just_beyond_an_edge_in_HSE06": [{"transition": "(+1/0)", "above_valence_band_eV": {"HSE06": 2.59, "PBE0": 2.96, "r2SCAN": 1.53, "r2SCAN_in_the_large_cell": 1.42}, "below_conduction_band_in_HSE06_eV": -0.06, "below_conduction_band_in_PBE0_eV": 0.25}]}}, "states": [{"method": "HSE06", "charge": 4, "stable_for_fermi_levels_eV": [0.0, 1.48], "net_spin_μB": 0, "structure": "One Sn lies on a 4-fold site of Zn, with 5 O at 1.97 to 2.13 Å. One Si lies on a 4-fold site of Zn, with 4 O at 1.64 to 1.68 Å. Those two atoms are 3.29 Å apart. Of the host's other atoms, these have drawn apart: O–Zn from 1.98 to 3.27 Å.", "energy_eV": {"HSE06": -34.858}, "of_which_Kumagai_Oba_correction_eV": 3.017, "nearest_atoms": ["Sn -1.64 0.00 -0.16", "Si 1.64 0.00 0.16", "O 2.95 -0.80 -0.41", "O 1.58 1.55 -0.40", "O 1.61 0.00 1.82", "O 0.26 -0.81 -0.33", "O -1.63 1.95 -0.44", "O -3.32 -1.00 -0.42", "O -1.61 -0.02 1.86", "O -1.60 -0.05 -2.29"], "next_state_found": {"method": "HSE06", "higher_by_eV": {"HSE06": 0.14}, "net_spin_μB": 0, "structure": "One Sn lies 0.34 Å from a 4-fold site of Zn, with 5 O at 1.96 to 2.21 Å. One Si lies on a 4-fold site of Zn, with 4 O at 1.65 to 1.69 Å. Those two atoms are 3.40 Å apart. Of the host's other atoms, these have drawn apart: O–Zn from 1.98 to 3.14 Å."}}, {"method": "HSE06", "charge": 3, "stable_for_fermi_levels_eV": null, "net_spin_μB": 1, "structure": "One Sn lies on a 4-fold site of Zn, with 4 O at 2.01 to 2.22 Å. One Si lies on a 4-fold site of Zn, with 4 O at 1.64 to 1.66 Å. Those two atoms are 3.35 Å apart. Its largest moments, in μB, are 0.30 on Sn, 0.15 on O and 0.13 on O.", "energy_eV": {"HSE06": -33.14}, "of_which_Kumagai_Oba_correction_eV": 1.886}, {"method": "HSE06", "charge": 2, "stable_for_fermi_levels_eV": [1.48, 2.53], "net_spin_μB": 0, "structure": "One Sn lies on a 4-fold site of Zn, with 4 O at 2.09 to 2.59 Å. One Si lies on a 4-fold site of Zn, with 4 O at 1.62 to 1.67 Å. Those two atoms are 3.44 Å apart.", "energy_eV": {"HSE06": -31.892}, "of_which_Kumagai_Oba_correction_eV": 0.932, "nearest_atoms": ["Sn -0.80 -0.47 1.45", "Si 0.80 0.47 -1.45", "O 1.12 0.65 0.13", "O 2.09 -0.41 -2.01", "O 0.69 2.02 -2.01", "O -0.61 -0.35 -1.80", "O -2.59 0.33 0.70", "O -1.01 -2.41 0.70", "O -1.09 -0.62 3.52"], "next_state_found": {"method": "HSE06", "higher_by_eV": {"HSE06": 0.03}, "net_spin_μB": 0, "structure": "One Sn lies on a 4-fold site of Zn, with 4 O at 2.09 to 2.60 Å. One Si lies on a 4-fold site of Zn, with 4 O at 1.62 to 1.66 Å. Those two atoms are 3.48 Å apart."}}], "search": {"charges_tried": [0, 1, 2, 3, 4], "r2SCAN_relaxations_in_the_small_cell": 303, "r2SCAN_relaxations_in_the_main_cell": 21, "HSE06_relaxations": 12}, "host_crystal": {"lattice": "relaxed in r²SCAN", "primitive_cell_Å": ["3.2351 0.0000 0.0000", "-1.6176 2.8017 0.0000", "0.0000 0.0000 5.2112"], "atoms_Å": ["Zn 0.0000 1.8678 5.2096", "Zn 1.6176 0.9339 2.6040", "O 0.0000 1.8678 1.9767", "O 1.6176 0.9339 4.5823"], "static_permittivity_in_r2SCAN_xx_yy_zz": [8.8, 8.8, 9.7], "supercells": {"small": {"atoms": 72, "nearest_image_Å": 10}, "main": {"atoms": 140, "nearest_image_Å": 12.4, "matrix": [[2, 4, -1], [1, -3, -1], [-4, -3, -1]], "k_point": [0.23, -0.23, 0.25]}, "large": {"atoms": 280, "nearest_image_Å": 16}}}, "notes_on_the_results": {"notes_with_values_in_HSE06_unless_they_name_another_method": ["Si_Zn–Sn_Zn(+4) has a charge correction of 3.0 eV, so its energy is less sure.", "Si_Zn–Sn_Zn(+4) fits a point charge poorly, so its correction may be off by 0.2 eV, by a rough estimate."]}, "run_times": ["search of many r²SCAN relaxations, four at a time, in the small cell, 9 runs (72 atoms): 704 to 1,542 s each on 16 vCPUs (AMD EPYC).", "r²SCAN relaxation, in the main cell, 26 runs: 40 to 177 s each on 8 vCPUs (AMD EPYC).", "HSE06 band edges, in the primitive cell (4 atoms): 8 s on 32 vCPUs (AMD EPYC).", "r²SCAN band edges, in the primitive cell, 2 runs (4 atoms): 5 to 10 s each on 32 vCPUs (AMD EPYC).", "HSE06 relaxation, in the main cell, 13 runs: 5 to 13 s each on one H100.", "r²SCAN relaxation, in the large cell: 57 s on 32 vCPUs (AMD EPYC).", "r²SCAN relaxation, in the large cell, 2 runs: 6 s each on one H100.", "PBE0 relaxation, in the main cell, 3 runs: 5 to 6 s each on one H100.", "PBE0 band edges, in the primitive cell (4 atoms): 7 s on 32 vCPUs (AMD EPYC)."]}